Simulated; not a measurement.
{"formula": "PtSe", "space_group": "R-3m", "property": "surface energy and work function", "of": {"face": "(0 1 -1 11)", "termination": "Se (out of PtSe), with PtSe at 1.53 Å, PtSe at 3.08 Å, Pt (out of PtSe) at 3.43 Å and PtSe at 4.63 Å beneath it as cut"}, "method": {"name": "r²SCAN+rVV10 on a slab", "program": "dft", "known_error": "In our r²SCAN tests, work functions were 0.2 eV too low on average and up to 0.7 (37 faces of 16 crystals), and five elements' mean surface energies within 21% of measurement; compounds' are untested."}, "notes": ["The surface stress is rough: in our test on one face of a metal, it went from 0.8 to 1.9 N/m with the mesh and the thickness.", "Layers, chains or molecules can stay where the learned potential left them, with forces under the limit, so the outer atoms' moves are unsure.", "The cut isn't flat, but goes round some atoms.", "The cut breaks 3.9 Pt–Se (2.44 Å) and 2.0 Pt–Pt (2.69 Å) bonds per nm², for the two new faces together.", "The slab is bare and stoichiometric. A learned potential (PET-OMat) chose its cut and starting positions, from which r²SCAN+rVV10 relaxed it. A reconstruction may have been missed, and no other thickness was tried.", "The values leave out spin–orbit coupling."], "caution": "Some of these results are doubtful; see the notes after them.", "values": {"surface_energy_J_per_m2": 0.72, "work_function_eV": 5.32, "tensile_surface_stress_averaged_over_directions_N_per_m": 0.6, "outer_atoms_move_out_from_slab_middle_A": {"Se": {"least": -1.85, "greatest": -0.31}}}, "structure": {"cell": {"a": 3.743, "c": 19.433}, "sites": [["Pt", "6c", 0, 0, 0.1256], ["Se", "6c", 0, 0, 0.4007]], "relaxed_in": "r²SCAN+rVV10", "starting_structure": "a calculated one from the Alexandria database", "slab": {"atoms": 56, "thickness_A": 10.9, "surface_cell": {"a": 7.49, "b": 13.67, "gamma": 82.1}}}, "ground_state": {"method": "r²SCAN+rVV10", "program": "dft", "energy_above_hull_meV_per_atom": 65, "magnetic_order": "none"}, "notes_on_the_results": {"notes": ["Relaxing forms new Pt–Se bonds of 2.46 Å in place of severed ones, and doubles the face's cell.", "It moves Se atoms by up to 2.2 Å, so the values are of a face that has rearranged, and may no longer end as it was cut.", "The remaining notes are on the crystal's structure and ground state.", "Another structure of this formula, one built by analogy with a form of PdSe, in space group P4_2/m, lies 40 meV per atom below the crystal."]}, "run_times": {"this_property": ["The learned potential PET-OMat, first guess at the structure, which DFT may not use (4 atoms): 10 s on 4 vCPUs (AMD EPYC).", "The learned potential PET-OMat, screening and relaxations of candidate slabs, 3 runs (at most 112 atoms): from 44 s (1 face) to 83 s (13 faces) on 16 vCPUs, summing to 2.9 min.", "r²SCAN+rVV10 relaxation in a fixed cell, 3 runs (cell with vacuum): from 10 s (8 atoms, 100 k-points, 4 steps) to 2.7 min (56 atoms, 15 k-points, 6 steps) on 16 vCPUs, summing to 5.5 min.", "r²SCAN+rVV10 single point, 2 runs: 24 s (8 atoms, 225 k-points, cell with vacuum) and 60 s (4 atoms, 2,475 k-points) on 4 vCPUs (Intel Xeon).", "r²SCAN+rVV10 single point, 4 runs: from 43 s (8 atoms, 1,560 k-points) to 5.0 min (56 atoms, 40 k-points, cell with vacuum) on 16 vCPUs, summing to 10 min.", "Together these used 5.0 vCPU-hours.", "These runs were for 3 cuts of its faces together."]}}